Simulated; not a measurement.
{"formula": "LaOBr", "space_group": "P4/nmm", "property": "relaxed structure and ground state", "method": {"name": "vdW-DF2", "program": "VASP 6.6.1", "in_general": "The crystal is relaxed with density functional theory in VASP, a plane-wave PAW code, using vdW-DF2, a nonlocal van der Waals functional, with spin. DFT starts from a learned potential's guess (PET-MAD or PET-OMat) where that lies near the starting structure, and from the starting structure too where the guess goes far. A few collinear magnetic orders are tried wherever a moment survives, and the relaxation keeps the starting symmetry unless such an order lowers it. All this is at 0 K, for perfectly ordered crystals, without zero-point energy, spin–orbit coupling or a Hubbard U. VASP gives the energies, forces and stresses, and our own optimiser moves the atoms and the cell, with the stress corrected for the finite cutoff."}, "values": {"volume_Å3_per_atom": 23.74, "density_g_per_cm3": 5.48, "formation_energy_eV_per_atom": -3.243, "band_gap_eV": 3.66, "least_direct_gap_eV": 3.66, "magnetic_order": "none"}, "structure": {"origin_choice": 2, "cell": {"a": 4.221, "c": 7.993}, "sites": [["La", "2c", 0.25, 0.25, 0.1544], ["O", "2a", 0.75, 0.25, 0], ["Br", "2c", 0.25, 0.25, 0.6443]], "relaxed_in": "vdW-DF2", "starting_structure": "a measured one from the Crystallography Open Database", "before_relaxation": {"space_group": "P4/nmm", "origin_choice": 2, "cell": {"a": 4.159, "c": 7.392}, "sites": [["La", "2c", 0.25, 0.25, 0.1622], ["O", "2a", 0.75, 0.25, 0], ["Br", "2c", 0.25, 0.25, 0.6349]]}}, "measured": ["Measured at an unlisted temperature: a = 4.159 Å and c = 7.392 Å (Haeuseler and Jung, Materials Research Bulletin 21, 1291, 1986; COD 1530049). The relaxed volume is 11.4% larger. In the measured cell, the relaxed fractional coordinates put every atom within 0.07 Å of its measured place."], "notes_on_the_results": {"notes": ["Relaxed LaOBr: space group P4/nmm, 6 atoms in the primitive cell, 23.74 Å³ per atom, 5.48 g/cm³", "Neighbours: La has 4 O at 2.44 Å, 5 Br (4 at 3.39 and 1 at 3.92 Å) and 4 La at 3.87 Å [1 more Br at 4.08 Å]. O has 4 La at 2.44 Å. Br has 5 La (4 at 3.39 and 1 at 3.92 Å).", "The strongest bonds, judged by their lengths, form layers, and the shortest contact between those is Br–Br at 3.77 Å.", "Formation energy: −3.243 eV per atom, from double hcp La (space group P6_3/mmc), O₂ molecules and solid Br₂ (space group Cmce).", "Magnetism: no moments survive from a start with parallel spins.", "Band gap (vdW-DF2): 3.66 eV, direct, at Γ."]}, "run_times": {"this_calculation": ["VASP, vdW-DF2 single point (6 atoms, 36 k-points, spin-polarised, light settings): 29 s on 16 vCPUs (Intel Xeon).", "The learned potential PET-OMat, finite-difference Hessian to precondition DFT's relaxation, 2 runs (6 atoms): 8 to 9 s each on 4 vCPUs (Intel Xeon).", "VASP, vdW-DF2 relaxation, 2 runs (6 atoms): 1.8 min (36 k-points, 4 steps) and 3.2 min (150 k-points, 3 steps) on 16 vCPUs.", "VASP, vdW-DF2 single point with band energies (6 atoms, 64 k-points, bands at 66 k-points): 61 s on 16 vCPUs (AMD EPYC).", "Together these used 1.7 vCPU-hours."]}}